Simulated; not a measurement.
{"step": "TiF3* → TiF2* + F*", "face": "C54-TiSi₂(131)", "about": "Part of a network of reactions for the thermal atomic layer deposition of TiSi2 on itself. The slab was cut from the crystal at rev-vdW-DF2's lattice (a = 4.805, b = 8.267, c = 8.541 Å), and is 7.5 Å thick, with its lowest 50% of atoms held and Si and Ti outermost. In rev-vdW-DF2 its surface energy is 10% above that of the lowest face that was tried, (111), at chemical potentials midway between those of the film's equilibria with its two neighbouring solids. In rev-vdW-DF2's tests of this slab with Cl, CO and an adatom, a finer k-mesh than the energies' moved an energy of adsorption by up to 0.01 eV (0.8%), a wider cell (where the site was the same) by 0.008 eV (0.5%), and more held layers by 0.01 eV (0.7%), where the percentages are of those energies' mean size. By rev-vdW-DF2's static energies this ending would take up more Si even at the film's Si-poor limit, so a lone fragment here binds to a face that would probably be partly covered. The film is taken to be this form of the crystal, though it may grow in another, or be amorphous.", "method": "Plane-wave PAW DFT in our DFT code. rev-vdW-DF2 made the structures and vibrations, from starts that learned potentials proposed, and r²SCAN+rVV10, optB88-vdW and RPBE are single points on those structures. optB88-vdW is close kin to rev-vdW-DF2, so their agreement shows little, and RPBE has no dispersion, so it binds large fragments too weakly. A star marks what is adsorbed. Each fragment is alone in its cell on a clean face, where a film that grows is crowded and rough. Energies are electronic, with no zero-point energy unless they say so. The slab is Ti24Si48, with its lowest 36 atoms held, in a cell of 1.11 nm² by 25 Å, with a dipole correction. Its k-mesh is 2×2 shifted for structures and 3×3 shifted for energies, which are extrapolated from a Gaussian smearing of 0.2 eV. Each energy had a search for lower electronic states. rev-vdW-DF2's also tested for a magnet, and the other methods have spin only where it found one. Wavenumbers are with the slab held still, so by the reduced mass the stretch of a bond to one of its atoms is too low, by up to about half where that atom is much the lighter. Reactants and products are each at their lowest found, and apart, from runs that aren't among those timed here. Atoms count as bonded within 1.22 times the sum of their covalent radii plus 0.1 Å, and hollows of different stacking aren't told apart.", "search": "The learned potential PET-MAD began 18 scans and 40 guesses with the bonds half made, and refined the lowest, which it also tried at 24 other places. Another learned potential climbed from 32 copies of the lowest tops. DFT tried 3 of the lowest paths, and a lower one may exist. Moves between sites and conformers are taken to be faster than the step. One calculator jumped between all these structures, which is the likely cause of any warning on its trajectory's energy.", "known_errors": ["Against 15 barriers of small molecules on Ru, Rh, Ir and NiAl, derived from measurements (three are those of functionals that match molecular beams, one of them RPBE), the mean absolute error was 0.41 eV (46% of the mean size) in rev-vdW-DF2, 0.50 (55%) in r²SCAN+rVV10, 0.35 (39%) in optB88-vdW and 0.16 (18%) in RPBE. On average rev-vdW-DF2 put the 7 from the gas 0.56 eV (77%) too low, the 5 splittings on the surface 0.29 eV (31%) too low and the 3 recombinations 0.28 eV (22%) too high. In rev-vdW-DF2, 29 differences between them of over 0.2 eV (0.87 on average) were 58% off, and 86% had the right sign. So rev-vdW-DF2 missed our pass mark (0.2 eV and 25%, with differences under 50% off and 85% right in sign). RPBE met it. Trends between faces are barely tested. No measured case had a halogen, a precursor or a large ligand, or was on Mo or a silicide.", "In all 26 whole reactions that were checked against tabulated enthalpies (of metal halides, carbonyls and RuO₄), all four methods put the way from the gaseous precursor to the film too far uphill, by a mean 1.6 to 1.9 eV a molecule (47% to 57% of the mean size). Their spread doesn't show this error, and how it's shared among the steps is unknown.", "A random 162 steps were searched again on PET-MAD alone, about three times as hard and from another seed. In rev-vdW-DF2 its top was over 0.1 eV lower (about 14% of a typical barrier) in 24, and that much higher in 11. Only 10 of the lower ones were converged saddles that lead to the products, and those were at most 0.5 eV lower.", "As a test of the program alone, VASP made r²SCAN+rVV10 single points on the same structures for 1099 steps of smaller fragments without spin. Its barriers differed from our DFT code's by a mean 0.004 eV (0.6% of their mean size), and by at most 0.03."], "outcome": "The top is a saddle that was converged on DFT's forces, with a negative curvature along its mode. DFT relaxations from its two sides gave the structures before and after it. Those could stop at 0.05 eV/Å, so either may be a shelf and no true minimum.", "top_above_the_reactants_eV": {"rev-vdW-DF2": 1.04, "r²SCAN+rVV10": 1.16, "optB88-vdW": 1.03, "RPBE": 1.04, "range": "0.13 eV, 12% of their mean size (0.13 eV without RPBE)"}, "reaction_energy_eV": {"rev-vdW-DF2": -0.05, "r²SCAN+rVV10": 0.02, "optB88-vdW": -0.06, "RPBE": 0.02, "range": "0.08 eV, of values near zero (0.08 eV without RPBE)", "signs": "too near zero to tell"}, "rates": {"about": "By transition-state theory, at kT/h over the highest in free energy of the top and the two sides, with no tunnelling, diffusion or count of equivalent paths. Where two fragments meet, a constant is per site, and is to be multiplied by both coverages. The adsorbate's atoms vibrate harmonically on a rigid slab, with imaginary modes and those under 50 cm⁻¹ raised to that, which understates the entropy of what is loosely bound.", "°C": [200, 300, 400], "forward": {"rev-vdW-DF2_zero_point_change_to_the_top_eV": -0.01, "rev-vdW-DF2_prefactor_over_the_top_at_300_°C_per_s": "3.7e+12", "log10_rate_constant_per_s": {"rev-vdW-DF2": [1.6, 3.5, 4.9], "r²SCAN+rVV10": [0.3, 2.5, 4.0], "optB88-vdW": [1.7, 3.6, 5.0], "RPBE": [1.6, 3.6, 4.9], "range": [1.4, 1.1, 1.0], "range_without_RPBE": [1.4, 1.1, 1.0]}}, "backward": {"rev-vdW-DF2_zero_point_change_to_the_top_eV": -0.01, "rev-vdW-DF2_prefactor_over_the_top_at_300_°C_per_s": "6.0e+12", "log10_rate_constant_per_s": {"rev-vdW-DF2": [1.2, 3.3, 4.7], "r²SCAN+rVV10": [0.7, 2.8, 4.3], "optB88-vdW": [1.2, 3.3, 4.7], "RPBE": [2.0, 3.9, 5.2], "range": [1.3, 1.1, 0.9], "range_without_RPBE": [0.5, 0.5, 0.4]}}}, "in_rev-vdW-DF2": {"apart": {"TiF3*": "Ti to 3 Si and 2 Ti; F to 1 Ti (×2)", "TiF2*": "Ti to 3 Si and 2 Ti; F to 1 Ti (×2)", "F*": "F to 1 Ti"}, "along_the_path": {"before": {"eV_against_the_top_on_the_structures_mesh": -1.05, "parting_Ti1–F2_Å": 1.96, "bonded": "Ti to 3 Si and 2 Ti; F to 1 Ti (×2)"}, "top": {"eV_against_the_top_on_the_structures_mesh": 0.0, "parting_Ti1–F2_Å": 3.78, "bonded": "Ti to 3 Si and 2 Ti; F to 1 Ti (×2)"}, "after": {"eV_against_the_top_on_the_structures_mesh": -0.36, "parting_Ti1–F2_Å": 4.12, "bonded": "Ti to 3 Si and 2 Ti; F to 2 Ti; F to 1 Ti (×2)"}}, "at_the_top": {"bonds_to_the_slab_Å": {"Ti1–Si(s)": [2.52, 2.55, 2.77], "Ti1–Ti(s)": [2.88, 3.09], "F2–Ti(s)": [1.83], "F4–Ti(s)": [2.02]}, "own_bonds_Å": {"Ti1–F3": 1.81, "Ti1–F4": 1.95}, "bader_charge_e": -0.52, "bader_charges_e": {"Ti1": 1.55, "F2": -0.68, "F3": -0.67, "F4": -0.73}, "work_function_eV": {"clean": 4.38, "with_it": 4.84}, "d_band_centre_of_the_bonded_atoms_when_clean_eV": 0.95, "largest_move_of_a_slab_atom_Å": 0.25, "wavenumbers_cm-1": "84i 86 106 131 140 163 203 220 318 472 514 661", "structure_Å": "Ti1 0.00 0.00 1.50; F2 -1.39 -3.51 1.64; F3 -1.20 -0.91 2.50; F4 1.79 0.60 1.98; Si(s) 0.84 -1.19 -0.58; Si(s) -1.90 0.10 -0.50; Si(s) -0.30 2.02 0.02; Ti(s) -1.37 -2.42 0.16; Ti(s) 2.34 0.85 0.05"}}, "run_times": ["a search for a fragment's poses with the learned potential PET-MAD (76 atoms): 421 s on 16 vCPUs (AMD EPYC).", "a search for a step's saddles with the learned potential PET-MAD (76 atoms): 981 s on 16 vCPUs (AMD EPYC).", "rev-vdW-DF2 search for a saddle and its ends in our DFT code, with the learned potential PET-MAD choosing the steps, 2 runs (76 atoms): 511 to 653 s each on 16 vCPUs (AMD EPYC, Intel Xeon).", "rev-vdW-DF2 relaxation of a slab in our DFT code (72 atoms): 31 s on 16 vCPUs (AMD EPYC).", "rev-vdW-DF2 single point on a slab in our DFT code, with a search for lower electronic states, 3 runs (72 to 76 atoms): 14 to 344 s each on 16 vCPUs (AMD EPYC).", "r²SCAN+rVV10 single point on a slab in our DFT code, with a search for lower electronic states, 2 runs (72 to 76 atoms): 104 to 295 s each on 16 vCPUs (AMD EPYC, Intel Xeon).", "optB88-vdW single point on a slab in our DFT code, with a search for lower electronic states, 2 runs (72 to 76 atoms): 31 to 51 s each on 16 vCPUs (AMD EPYC, Intel Xeon).", "RPBE single point on a slab in our DFT code, with a search for lower electronic states, 2 runs (72 to 76 atoms): 40 to 54 s each on 16 vCPUs (Intel Xeon).", "searches for saddles and their ends with a learned potential, and not DFT (76 atoms): 21 s on one shared H100.", "rev-vdW-DF2 force constants of an adsorbate by finite differences in our DFT code (76 atoms): 256 s on 16 vCPUs (AMD EPYC)."]}